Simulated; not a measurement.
{"formula": "Sr6YMn(BO3)6", "space_group": "P-1", "property": "band gap and magnetic moments under pressure", "method": {"name": "r²SCAN+U (U = 1.7 eV on Mn), from cells of slightly less and more volume with the shape and atoms relaxed, at 0 K", "program": "dft", "known_error": "In our tests of r²SCAN on nine mostly stiff crystals without moments, the gap's dE/d ln V was on average 1.0 eV from the measured one and its dE/dP 7 meV per GPa, though a soft crystal's error per GPa can be many times that, and those tests say nothing of a magnet's slopes."}, "notes": ["The remaining notes are on the crystal's structure and ground state.", "In our tests on oxides, the gap in r²SCAN with a U missed measured ones by 0.5 eV on average, and was about as often too wide as too narrow.", "r²SCAN+U can choose the wrong magnetic order, or give one to a crystal that really has none.", "With a U, an order of the d orbitals can distort a crystal far more than it really does."], "caution": "Some of these results are doubtful; see the notes after them.", "structure": {"cell": {"a": 7.629, "b": 7.636, "c": 7.786, "alpha": 104.65, "beta": 105.67, "gamma": 105.36}, "sites": [["Sr", "2i", 0.1648, 0.2639, 0.6536], ["Sr", "2i", 0.2703, 0.6494, 0.1625], ["Sr", "2i", 0.3487, 0.8311, 0.7356], ["Y", "1a", 0, 0, 0], ["Mn", "1h", 0.5, 0.5, 0.5], ["B", "2i", 0.0518, 0.3743, 0.2978], ["B", "2i", 0.2968, 0.0498, 0.3782], ["B", "2i", 0.3793, 0.2985, 0.0398], ["O", "2i", 0.008, 0.819, 0.7219], ["O", "2i", 0.0679, 0.5523, 0.8009], ["O", "2i", 0.183, 0.2779, 0.985], ["O", "2i", 0.2015, 0.9302, 0.4528], ["O", "2i", 0.2345, 0.5003, 0.4315], ["O", "2i", 0.2786, 0.9899, 0.1892], ["O", "2i", 0.4284, 0.2346, 0.4993], ["O", "2i", 0.442, 0.1862, 0.9215], ["O", "2i", 0.4926, 0.5627, 0.7892]], "relaxed_in": "r²SCAN+U (U = 1.7 eV on Mn)", "starting_structure": "a calculated one from the Materials Cloud three-dimensional crystals database, as copied in the data set Massive Atomic Diversity"}, "values": {"gap_slope_with_pressure_meV_per_GPa": 2.0, "gap_slope_with_log_volume_eV": -0.17, "least_direct_gap_slope_with_log_volume_eV": -0.25, "log_moment_slope_with_log_volume": 0.16, "hydrostatic_bulk_modulus_GPa": 85.0}, "ground_state": {"method": "r²SCAN+U", "program": "dft", "energy_above_hull_meV_per_atom": 0, "band_gap_eV": 1.48, "magnetic_order": "ferromagnetic", "kind_of_order_is_decided_in_this_method": false}, "notes_on_the_results": {"notes": ["With 2% less and more volume (steps of 0.02 in ln V), and the shape and atoms relaxed, in the same magnetic order, the pressure changes by +1.80 and −1.60 GPa, which is a bulk modulus of 85.0 GPa. Each 1% of volume changes a by 0.37%, b by 0.35% and c by 0.38%, and the angles too.", "The r²SCAN+U gap changes by +3 meV when squeezed and by −3 meV when stretched, so dE/d ln V is −0.17 eV and dE/dP is 2.0 meV per GPa.", "The least direct gap changes by +5 meV when squeezed and by −5 meV when stretched, so its dE/d ln V is −0.25 eV and its dE/dP is 2.9 meV per GPa.", "The integral of the spin density's size, which is 0.14 μB per atom, changes by −0.31% when squeezed and by +0.32% when stretched, so d ln m/d ln V is 0.16. The net moment doesn't change.", "A slope of under 1 eV in the volume is within the method's error, so even its sign is unsure.", "The remaining notes are on the crystal's structure and ground state.", "The crystal's relaxation began in space group R-3 with 32 atoms in the primitive cell, and didn't keep that symmetry.", "The magnetic order is undecided, since the lowest states are too close to rank with confidence. The spins lie 7.6 Å or more apart and hardly couple, so they would be paramagnetic at all but the lowest temperatures.", "The gap depends on the order: in r²SCAN+U and on the same k-points, another state, with opposed spins and no net moment, has a gap that is 0.07 eV wider."]}, "run_times": {"this_property": ["r²SCAN+U relaxation in a fixed cell, 9 runs (32 atoms, 100 k-points, spin-polarised): from 39 s (1 step) to 2.1 min (6 steps) on 16 vCPUs (AMD EPYC), summing to 16 min.", "r²SCAN+U single point with band energies, 3 runs (32 atoms, 100 k-points, spin-polarised): from 41 s (bands at 53 k-points) to 51 s (bands at 54 k-points) on 16 vCPUs (AMD EPYC), summing to 2.3 min.", "Together these used 4.8 vCPU-hours."]}}